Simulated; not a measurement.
{"formula": "Sr2Ag4In3", "space_group": "Cmce", "property": "Bader charges", "method": {"name": "r²SCAN, with Bader's analysis of the density", "program": "our DFT code", "known_error": "In our tests on over 100 crystals, our DFT code's and VASP's mean charges of an element differed by 0.01 e in the median, and by about 0.3 e at most, in perchlorates, where our DFT code's match a calculation with all the electrons."}, "notes": ["Sites are numbered by element in the order of the structure's list, and are given only where an element's atoms differ by 0.05 e or more.", "A Bader charge is not an oxidation state: in a salt it's usually smaller, and in an alloy it also counts how the atoms share the space.", "Our own script averages the atoms' charges, and gives any maximum of the density on a bond between two like atoms of a non-metal or metalloid to those atoms.", "Electrons between the atoms, as in an electride, count as an atom's unless the density has a maximum there."], "values": {"mean_charges_e": {"Sr": 1.36, "Ag": -0.61, "In": -0.09}, "charges_of_unlike_sites_e": {"Ag1": -0.58, "Ag2": -0.64, "In1": -0.21, "In2": -0.03}, "mean_basin_volumes_Å3": {"Sr": 20.4, "Ag": 25.3, "In": 26.1}}, "structure": {"cell": {"a": 6.303, "b": 17.454, "c": 8.012}, "sites": [["Sr", "8f", 0, 0.1019, 0.4027], ["Ag", "8e", 0.25, 0.4275, 0.25], ["Ag", "8f", 0, 0.1668, 0.0086], ["In", "4a", 0, 0, 0], ["In", "8e", 0.25, 0.2619, 0.25]], "relaxed_in": "r²SCAN", "starting_structure": "a calculated one from the Alexandria database"}, "ground_state": {"method": "r²SCAN", "program": "our DFT code", "energy_above_hull_meV_per_atom": 64, "magnetic_order": "none"}, "run_times": {"this_property": ["Our DFT code, r²SCAN single point with Bader charges (18 atoms, 216 k-points): 30 s on 16 vCPUs (Intel Xeon)."]}}